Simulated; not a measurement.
{"formula": "Ta4SiP", "space_group": "P4/mcc", "property": "plasma frequency and Fermi velocity", "method": {"name": "r²SCAN", "program": "The DFT code and BoltzTraP2 26.3.1", "known_error": "In our tests on 28 metals, its plasma frequencies missed the measured ones by 13% in the median and were mostly too high, most of all in the magnets Fe and FeSn, at 1.7 and 2.6 times the measured."}, "notes": ["BoltzTraP2 interpolated the bands from 273 irreducible k-points. The sums over the Fermi surface are at 300 K, without spin–orbit coupling. The plasma frequency is Drude's, unscreened. All electrons are taken to have one mean free path λ, which isn't calculated. Correlations that make electrons heavier are left out."], "values": {"plasma_frequency_eV": 3.82, "rms_fermi_velocity_1e5_m_per_s": 3.77, "resistivity_times_mean_free_path_1e-16_ohm_m2": 15.3, "lowest_plasma_frequency_eV": 3.73, "highest_plasma_frequency_eV": 3.99, "resistivity_times_mean_free_path_along_best_axis_1e-16_ohm_m2": 14.5, "resistivity_times_mean_free_path_along_worst_axis_1e-16_ohm_m2": 15.8}, "structure": {"cell": {"a": 6.069, "c": 5.118}, "sites": [["Ta", "8m", 0.1689, 0.3391, 0], ["Si", "2a", 0, 0, 0.25], ["P", "2c", 0.5, 0.5, 0.25]], "relaxed_in": "r²SCAN", "starting_structure": "a calculated one from the Alexandria database"}, "ground_state": {"method": "r²SCAN", "program": "dft", "energy_above_hull_meV_per_atom": 71, "magnetic_order": "none"}, "notes_on_the_results": {"notes": ["The plasma frequency is 3.73 eV in the ab plane and 3.99 along c, with a root mean square of 3.82. On their own k-mesh, these sums have 0.62 states per eV and atom at the Fermi level.", "The resistivity times λ is 15.8 × 10⁻¹⁶ Ω m² in the ab plane and 14.5 along c, with a harmonic mean of 15.3."]}, "run_times": {"this_property": ["r²SCAN single point with band energies (12 atoms, 250 k-points, bands at 54 k-points): 14 s on 4 vCPUs (AMD EPYC).", "r²SCAN single point with band energies, 4 runs (12 atoms, 250 k-points): from 10 s (bands at 120 k-points) to 14 s (bands at 320 k-points) on 16 vCPUs (AMD EPYC), summing to 48 s.", "BoltzTraP2, band interpolation and Boltzmann transport, 3 runs (12 atoms): from 5 s (10 bands, 54 irreducible k-points) to 6 s (10 bands, 273 irreducible k-points) on 4 vCPUs (Intel Xeon), summing to 16 s.", "Together these used 15 vCPU-minutes."]}}